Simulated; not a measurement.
{"formula": "GeNTe", "space_group": "Cm", "property": "Bader charges", "method": {"name": "r²SCAN+rVV10, with Bader's analysis of the density", "program": "our DFT code", "known_error": "In our tests on over 100 crystals, our DFT code's and VASP's mean charges of an element differed by 0.01 e in the median, and by about 0.3 e at most, in perchlorates, where our DFT code's match a calculation with all the electrons."}, "notes": ["A Bader charge is not an oxidation state: in a salt it's usually smaller, and in an alloy it also counts how the atoms share the space.", "Our own script averages the atoms' charges, and gives any maximum of the density on a bond between two like atoms of a non-metal or metalloid to those atoms.", "The values leave out spin–orbit coupling.", "The remaining notes are on the crystal's structure and ground state.", "The gap in r²SCAN+rVV10 is typically 20 to 30% too narrow, by our tests.", "With spin–orbit coupling a gap in r²SCAN+rVV10 is usually too narrow, so it needn't be nearer the real one than the gap without."], "caution": "The crystal's structure or ground state is in some doubt; see the notes after the results.", "values": {"mean_charges_e": {"Ge": 0.36, "N": -0.02, "Te": -0.34}, "mean_basin_volumes_Å3": {"Ge": 29.9, "N": 20.2, "Te": 37.4}}, "structure": {"cell": {"a": 6.757, "b": 3.906, "c": 13.755, "beta": 102.29}, "sites": [["Ge", "2a", 0, 0, 0], ["Ge", "2a", 0.121, 0, 0.5096], ["N", "2a", 0.481, 0, 0.2263], ["N", "2a", 0.6255, 0, 0.2804], ["Te", "2a", 0.2836, 0, 0.8852], ["Te", "2a", 0.5042, 0, 0.6245]], "relaxed_in": "r²SCAN+rVV10", "starting_structure": "a calculated one from the Alexandria database"}, "ground_state": {"method": "r²SCAN+rVV10", "program": "our DFT code", "energy_above_hull_meV_per_atom": 173, "magnetic_order": "none"}, "notes_on_the_results": {"notes": ["The remaining notes are on the crystal's structure and ground state.", "The crystal's relaxation moved far from the starting structure."]}, "run_times": {"this_property": ["Our DFT code, r²SCAN+rVV10 single point with Bader charges (6 atoms, 240 k-points): 28 s on 4 vCPUs (AMD EPYC)."]}}